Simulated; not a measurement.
{"formula": "Tb4SiBr6", "space_group": "Pbam", "property": "optical response and colour of a metal", "method": {"name": "r²SCAN+rVV10", "program": "our DFT code", "known_error": "In our tests on 21 metals, its reflectance near 633 nm missed the measured one by 4 percentage points in the median, but by 19 to 28 in copper, TiN and AuAl₂, and in an earlier test by 38 in VN."}, "notes": ["The spectrum is that of independent particles, without local fields or spin–orbit coupling. The free electrons' damping isn't calculated, but taken as 0.1 eV. The transitions between bands are smeared by 0.1 eV, and their lifetimes, which would smooth peaks and dips, are left out.", "A reflectance is a flat surface's at normal incidence, and the colour is that of its mirror reflection in daylight. They and ε are means over polarisations. The film is free-standing and has that mean ε, and the sunlight is AM1.5G. The sphere is far smaller than the wavelength, and a value for a range is a mean over photon energy.", "The lowest plasmon is taken as the first energy at which ε₁ rises through zero with an ε₂ under 2, or under 5 if that zero is sharp. The strongest peak of energy loss can lie far higher.", "The remaining notes are on the crystal's structure and ground state.", "Tb is calculated as trivalent, with its 4f electrons held in the core, so their moment and levels are left out. Its PAW file is pslibrary's, regenerated with an added f projector that was set by agreement with VASP."], "structure": {"cell": {"a": 13.089, "b": 13.91, "c": 4.022}, "sites": [["Tb", "4g", 0.119, 0.1599, 0], ["Tb", "4h", 0.1197, 0.9211, 0.5], ["Si", "2a", 0, 0, 0], ["Br", "4g", 0.2415, 0.3377, 0], ["Br", "4h", 0, 0.2585, 0.5], ["Br", "4h", 0.2419, 0.5891, 0.5]], "relaxed_in": "r²SCAN+rVV10", "starting_structure": "a measured one from the Crystallography Open Database"}, "values": {"unscreened_plasma_energy_of_free_electrons_eV": 1.89, "least_unscreened_plasma_energy_over_polarisations_eV": 0.4, "polarisation_of_plasmon_and_onset": "along c", "lowest_plasmon_eV": 1.43, "interband_onset_eV": 2.07, "width_of_clear_window_above_plasmon_eV": 0.64, "reflectance_percent": {"450 nm": 25, "550 nm": 32, "633 nm": 25, "650 nm": 24}, "permittivity_at_633_nm": {"ε1": 10, "ε2": 2.2}, "interband_ε2": {"0.5 eV": 0.11, "0.75 eV": 0.98, "1 eV": 1.4, "1.25 eV": 0.34, "1.5 eV": 0.27, "2 eV": 3.2, "3 eV": 2.5, "5 eV": 2.6}, "colour_CIELAB": {"L*": 62, "a*": -11, "b*": 9, "C*": 14}, "sunlight_absorbed_by_an_opaque_piece_percent": 72, "daylight_through_a_10_nm_film_percent": 48, "width_of_hyperbolic_range_eV": 1.04, "absorption_of_a_small_sphere_in_water_um2_per_um3": {"400 to 700 nm": 17, "700 to 1350 nm": 9.2}, "mean_interband_ε2_from_800_to_2500_nm": 0.7}, "ground_state": {"method": "r²SCAN+rVV10", "program": "our DFT code", "energy_above_hull_meV_per_atom": 0, "magnetic_order_without_4f_moments": "none"}, "notes_on_the_results": {"notes": ["The free electrons' plasma energy is 1.89 eV (0.4 along a, 0.4 along b and 3.2 along c). The plasmon is given for light polarised along c, where the crystal conducts best. With the transitions between bands, the lowest plasmon lies at 1.43 eV, where that polarisation's ε₁ rises through zero and ε₂, with the free electrons' part, is 0.69. By axis, the lowest plasmons are: none under 8 eV along a, none under 8 eV (a zero at 2.89 eV is too damped) along b and 1.43 eV along c.", "Up to 8 eV, the mean ε₂ of the transitions between bands has local peaks of 1.6 at 0.9 eV, 9.6 at 2.3 eV, 3.4 at 4.4 eV and 3.3 at 5.3 eV. For light polarised along c, the ε₂ of the transitions between bands first reaches 1 at 2.07 eV. It stays under 1 from the plasmon up to 2.07 eV, which is a clear window of 0.64 eV.", "At 633 nm, by axis, ε is 12 + 3.6i along a, 14 + 2.6i along b and 3.4 + 0.54i along c. Depending on the polarisation, it reflects 32% along a, 34% along b and 9% along c, a contrast of 25 points.", "Between 0.5 and 5 eV, a small sphere of it in water absorbs with its most prominent peak at 1.12 eV, where its cross-section for each volume is 43 μm² per μm³ and ε is −3.4 + 0.91i for the polarisation that absorbs most. The sphere's plasmon needs ε₁ near −3.5 and a small ε₂.", "From 0.3 eV, the lowest energy that is looked at, to 1.34 eV the crystal is hyperbolic: ε₁ is negative for one polarisation and positive for another, and in both larger in size than ε₂. The loss matters least at 0.82 eV, where ε is 6.9 + 1.4i along a, 7.8 + 2.2i along b and −11 + 2.1i along c. Its upper end is set by the negative ε₁, and just beyond it ε is −0.62 + 0.67i along c.", "Its free electrons move almost only along one direction. Such a metal often opens a gap by a Peierls distortion, which needs a larger cell or less symmetry than the relaxation allows. The 4f electrons of Tb are held in the core, so every transition from or to them is missing."]}, "run_times": {"this_property": ["Our DFT code, r²SCAN+rVV10 single point with independent-particle optics (22 atoms, 96 k-points, 234 empty bands): 64 min on 16 vCPUs (AMD EPYC)."]}}